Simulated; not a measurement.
{"material": "amorphous Nb₀.₈Tb₀.₂O₂.₃ on GaN", "family": "amorphous insulators on GaN and silicon carbide", "design": {"channel": "GaN", "host": "Nb", "guest": "Tb", "share": 0.2, "nitrogen": 0}, "what": "one periodic stack of amorphous Nb₀.₈Tb₀.₂O₂.₃ and GaN(0001), with two interfaces", "formula": "Ga120Nb24Tb6H18N120O78", "method": "Quenched from the melt with the learned potential PET-MAD, and partly relaxed in r²SCAN (our DFT code) with the channel's inner planes held. The barriers use this stack's line-up, HSE06 edges for the channel, and dielectric-dependent PBE0 edges for the vibrating glass. The channel is two mirrored halves, whose backs are capped with hydrogen and face each other across a gap.", "check_against_measurements": {"summary": "Barriers for holes were compared with 18 photoemission values from three groups, mostly of simple oxides on GaN. A change of insulator within one group's values was 0.63 eV off, against 1.03 eV for predicting no change, but among the metal oxides alone it was hardly better than predicting no change. Barriers for electrons failed the same check (1.6 eV off, no better than no change), and oxynitrides, the interface's own dipole and the other properties are unchecked.", "properties": {"barrier for holes": {"bar": "missed, with an error in a change of 0.63 eV, where 0.5 was allowed and predicting no change gives 1.03", "least_change_taken_as_resolved": "0.65 eV"}}, "failed": {"barrier for electrons": "an error in a change of 1.63 eV, against a bar of 0.50 and 1.60 for predicting no change"}}, "known_limit": "Against 12 measured cases on GaN and SiC, ten of this method's conduction edges were within about 0.8 eV, as often high as low. MgO's was about 3 eV too low, and that of an oxide of Al and Ti 1.5 eV too high. So a change in the barrier for electrons between insulators was no better than predicting none. Where our DFT code holds a lanthanide's 4f shell in the core, it uses pslibrary's PAW files with an added f projector. That projector was set by agreement with VASP, so a repeat in VASP isn't wholly independent.", "caveats": ["The learned potential treated Tb as Y. DFT has Tb with its 4f shell in the core, so the edges leave out any 4f levels.", "By our own rule, a cell is partly crystallised if its cations' strongest Bragg peak is over half a perfect crystal's. Glassy ones have 0.15 to 0.4 of it, and some lie between.", "The hybrid's gaps of these glasses can miss those of real films by about 2 eV either way. Silica's is 9.9 eV against a measured 8.9 (Afanas'ev and Stesmans, 2000), and MgO's barriers on GaN are 2.3 eV for holes and 0.1 for electrons, against a measured 1.2 and 2.8 (Supardan and colleagues, 2019)."], "quench_ps": 13.8, "partly_crystallised": false, "strongest_bragg_peak_of_the_cations": 0.297, "barriers_ev": {"electrons": 0.831, "holes": 1.187}, "r2scan_gap_at_one_k_point_ev": 2.384, "largest_force_left_ev_angstrom": 0.396, "structure_from_learned_potential": {"lattice_angstrom": [[9.567, 5.524, 0.0], [-9.567, 5.524, 0.0], [0.0, 0.0, 47.242]], "sites_fractional": [["Ga", 0.9958, 0.5012, 0.5918], ["Ga", 0.1663, 0.8357, 0.5936], ["Ga", 0.0017, 0.0017, 0.593], ["Ga", 0.1613, 0.3339, 0.5949], ["Ga", 0.3296, 0.6677, 0.5952], ["Ga", 0.3338, 0.1693, 0.5933], ["Ga", 0.4969, 0.4984, 0.5936], ["Ga", 0.6592, 0.8257, 0.5947], ["Ga", 0.4988, 0.0001, 0.5936], ["Ga", 0.665, 0.3339, 0.592], ["Ga", 0.8296, 0.6686, 0.5955], ["Ga", 0.8291, 0.1648, 0.5923], ["N", 0.1654, 0.6692, 0.5801], ["N", 0.333, 0.0021, 0.5797], ["N", 0.1676, 0.1715, 0.5805], ["N", 0.3293, 0.5003, 0.5815], ["N", 0.4964, 0.8318, 0.5811], ["N", 0.4978, 0.3334, 0.5792], ["N", 0.6635, 0.6636, 0.58], ["N", 0.8284, 0.9941, 0.5809], ["N", 0.6642, 0.1657, 0.5799], ["N", 0.8306, 0.504, 0.5803], ["N", 0.9978, 0.833, 0.581], ["N", 0.9958, 0.3323, 0.5797], ["Ga", 0.1674, 0.6676, 0.5389], ["Ga", 0.3334, 0.0005, 0.5388], ["Ga", 0.1674, 0.1679, 0.539], ["Ga", 0.3328, 0.5001, 0.5396], ["Ga", 0.4995, 0.8328, 0.5394], ["Ga", 0.4994, 0.3333, 0.5385], ["Ga", 0.6665, 0.6661, 0.5391], ["Ga", 0.8322, 0.9984, 0.5392], ["Ga", 0.666, 0.1663, 0.5386], ["Ga", 0.8329, 0.5012, 0.5389], ["Ga", 0.9996, 0.8327, 0.5393], ["Ga", 1.0, 0.3331, 0.5386], ["N", 0.0, 0.5, 0.5254], ["N", 0.1667, 0.8333, 0.5254], ["N", 0.0, 0.0, 0.5254], ["N", 0.1667, 0.3333, 0.5254], ["N", 0.3333, 0.6667, 0.5254], ["N", 0.3333, 0.1667, 0.5254], ["N", 0.5, 0.5, 0.5254], ["N", 0.6667, 0.8333, 0.5254], ["N", 0.5, 0.0, 0.5254], ["N", 0.6667, 0.3333, 0.5254], ["N", 0.8333, 0.6667, 0.5254], ["N", 0.8333, 0.1667, 0.5254], ["Ga", 0.0, 0.5, 0.484], ["Ga", 0.1667, 0.8333, 0.484], ["Ga", 0.0, 0.0, 0.484], ["Ga", 0.1667, 0.3333, 0.484], ["Ga", 0.3333, 0.6667, 0.484], ["Ga", 0.3333, 0.1667, 0.484], ["Ga", 0.5, 0.5, 0.484], ["Ga", 0.6667, 0.8333, 0.484], ["Ga", 0.5, 0.0, 0.484], ["Ga", 0.6667, 0.3333, 0.484], ["Ga", 0.8333, 0.6667, 0.484], ["Ga", 0.8333, 0.1667, 0.484], ["N", 0.1667, 0.6667, 0.4704], ["N", 0.3333, 1.0, 0.4704], ["N", 0.1667, 0.1667, 0.4704], ["N", 0.3333, 0.5, 0.4704], ["N", 0.5, 0.8333, 0.4704], ["N", 0.5, 0.3333, 0.4704], ["N", 0.6667, 0.6667, 0.4704], ["N", 0.8333, 1.0, 0.4704], ["N", 0.6667, 0.1667, 0.4704], ["N", 0.8333, 0.5, 0.4704], ["N", 0.0, 0.8333, 0.4704], ["N", 1.0, 0.3333, 0.4704], ["Ga", 0.1667, 0.6667, 0.429], ["Ga", 0.3333, 1.0, 0.429], ["Ga", 0.1667, 0.1667, 0.429], ["Ga", 0.3333, 0.5, 0.429], ["Ga", 0.5, 0.8333, 0.429], ["Ga", 0.5, 0.3333, 0.429], ["Ga", 0.6667, 0.6667, 0.429], ["Ga", 0.8333, 1.0, 0.429], ["Ga", 0.6667, 0.1667, 0.429], ["Ga", 0.8333, 0.5, 0.429], ["Ga", 0.0, 0.8333, 0.429], ["Ga", 1.0, 0.3333, 0.429], ["N", 0.0, 0.5, 0.4154], ["N", 0.1667, 0.8333, 0.4154], ["N", 0.0, 0.0, 0.4154], ["N", 0.1667, 0.3333, 0.4154], ["N", 0.3333, 0.6667, 0.4154], ["N", 0.3333, 0.1667, 0.4154], ["N", 0.5, 0.5, 0.4154], ["N", 0.6667, 0.8333, 0.4154], ["N", 0.5, 0.0, 0.4154], ["N", 0.6667, 0.3333, 0.4154], ["N", 0.8333, 0.6667, 0.4154], ["N", 0.8333, 0.1667, 0.4154], ["Ga", 0.0, 0.5, 0.374], ["Ga", 0.1667, 0.8333, 0.374], ["Ga", 0.0, 0.0, 0.374], ["Ga", 0.1667, 0.3333, 0.374], ["Ga", 0.3333, 0.6667, 0.374], ["Ga", 0.3333, 0.1667, 0.374], ["Ga", 0.5, 0.5, 0.374], ["Ga", 0.6667, 0.8333, 0.374], ["Ga", 0.5, 0.0, 0.374], ["Ga", 0.6667, 0.3333, 0.374], ["Ga", 0.8333, 0.6667, 0.374], ["Ga", 0.8333, 0.1667, 0.374], ["N", 0.1667, 0.6667, 0.3605], ["N", 0.3333, 1.0, 0.3605], ["N", 0.1667, 0.1667, 0.3605], ["N", 0.3333, 0.5, 0.3605], ["N", 0.5, 0.8333, 0.3605], ["N", 0.5, 0.3333, 0.3605], ["N", 0.6667, 0.6667, 0.3605], ["N", 0.8333, 1.0, 0.3605], ["N", 0.6667, 0.1667, 0.3605], ["N", 0.8333, 0.5, 0.3605], ["N", 0.0, 0.8333, 0.3605], ["N", 1.0, 0.3333, 0.3605], ["H", 0.3333, 1.0, 0.3389], ["H", 0.1667, 0.1667, 0.3389], ["H", 0.3333, 0.5, 0.3389], ["H", 0.5, 0.8333, 0.3389], ["H", 0.6667, 0.6667, 0.3389], ["H", 0.6667, 0.1667, 0.3389], ["H", 0.8333, 0.5, 0.3389], ["H", 0.0, 0.8333, 0.3389], ["H", 1.0, 0.3333, 0.3389], ["Ga", 0.0045, 0.5051, 0.9993], ["Ga", 0.1728, 0.8354, 0.0029], ["Ga", 0.0018, 0.9993, 0.0014], ["Ga", 0.1676, 0.337, 0.0013], ["Ga", 0.34, 0.672, 0.0004], ["Ga", 0.3305, 0.1645, 0.0011], ["Ga", 0.4981, 0.4988, 0.9987], ["Ga", 0.6709, 0.8362, 0.9985], ["Ga", 0.507, 0.0068, 0.997], ["Ga", 0.6635, 0.3327, 0.9997], ["Ga", 0.8368, 0.6683, 0.0005], ["Ga", 0.8359, 0.1737, 0.0012], ["N", 0.1724, 0.6679, 0.0141], ["N", 0.3414, 0.0043, 0.0142], ["N", 0.1655, 0.1689, 0.0141], ["N", 0.3367, 0.5036, 0.0141], ["N", 0.5067, 0.8396, 0.0126], ["N", 0.4979, 0.3341, 0.0132], ["N", 0.6663, 0.6666, 0.0123], ["N", 0.8352, 0.0035, 0.0128], ["N", 0.6677, 0.1702, 0.0142], ["N", 0.8333, 0.4995, 0.0126], ["N", 0.0024, 0.8323, 0.0149], ["N", 0.0031, 0.3396, 0.0141], ["Ga", 0.1675, 0.6662, 0.0552], ["Ga", 0.3358, 0.0011, 0.0551], ["Ga", 0.1667, 0.1671, 0.0553], ["Ga", 0.3344, 0.5008, 0.055], ["Ga", 0.5013, 0.8351, 0.0542], ["Ga", 0.5, 0.3338, 0.0547], ["Ga", 0.666, 0.6665, 0.0543], ["Ga", 0.8331, 0.0003, 0.0547], ["Ga", 0.6658, 0.1666, 0.0548], ["Ga", 0.8333, 0.4994, 0.0544], ["Ga", 0.0001, 0.8329, 0.0556], ["Ga", 0.0005, 0.3345, 0.0551], ["N", 0.0, 0.5, 0.0685], ["N", 0.1667, 0.8333, 0.0685], ["N", 0.0, 0.0, 0.0685], ["N", 0.1667, 0.3333, 0.0685], ["N", 0.3333, 0.6667, 0.0685], ["N", 0.3333, 0.1667, 0.0685], ["N", 0.5, 0.5, 0.0685], ["N", 0.6667, 0.8333, 0.0685], ["N", 0.5, 0.0, 0.0685], ["N", 0.6667, 0.3333, 0.0685], ["N", 0.8333, 0.6667, 0.0685], ["N", 0.8333, 0.1667, 0.0685], ["Ga", 0.0, 0.5, 0.11], ["Ga", 0.1667, 0.8333, 0.11], ["Ga", 0.0, 0.0, 0.11], ["Ga", 0.1667, 0.3333, 0.11], ["Ga", 0.3333, 0.6667, 0.11], ["Ga", 0.3333, 0.1667, 0.11], ["Ga", 0.5, 0.5, 0.11], ["Ga", 0.6667, 0.8333, 0.11], ["Ga", 0.5, 0.0, 0.11], ["Ga", 0.6667, 0.3333, 0.11], ["Ga", 0.8333, 0.6667, 0.11], ["Ga", 0.8333, 0.1667, 0.11], ["N", 0.1667, 0.6667, 0.1235], ["N", 0.3333, 1.0, 0.1235], ["N", 0.1667, 0.1667, 0.1235], ["N", 0.3333, 0.5, 0.1235], ["N", 0.5, 0.8333, 0.1235], ["N", 0.5, 0.3333, 0.1235], ["N", 0.6667, 0.6667, 0.1235], ["N", 0.8333, 1.0, 0.1235], ["N", 0.6667, 0.1667, 0.1235], ["N", 0.8333, 0.5, 0.1235], ["N", 0.0, 0.8333, 0.1235], ["N", 1.0, 0.3333, 0.1235], ["Ga", 0.1667, 0.6667, 0.1649], ["Ga", 0.3333, 1.0, 0.1649], ["Ga", 0.1667, 0.1667, 0.1649], ["Ga", 0.3333, 0.5, 0.1649], ["Ga", 0.5, 0.8333, 0.1649], ["Ga", 0.5, 0.3333, 0.1649], ["Ga", 0.6667, 0.6667, 0.1649], ["Ga", 0.8333, 1.0, 0.1649], ["Ga", 0.6667, 0.1667, 0.1649], ["Ga", 0.8333, 0.5, 0.1649], ["Ga", 0.0, 0.8333, 0.1649], ["Ga", 1.0, 0.3333, 0.1649], ["N", 0.0, 0.5, 0.1785], ["N", 0.1667, 0.8333, 0.1785], ["N", 0.0, 0.0, 0.1785], ["N", 0.1667, 0.3333, 0.1785], ["N", 0.3333, 0.6667, 0.1785], ["N", 0.3333, 0.1667, 0.1785], ["N", 0.5, 0.5, 0.1785], ["N", 0.6667, 0.8333, 0.1785], ["N", 0.5, 0.0, 0.1785], ["N", 0.6667, 0.3333, 0.1785], ["N", 0.8333, 0.6667, 0.1785], ["N", 0.8333, 0.1667, 0.1785], ["Ga", 0.0, 0.5, 0.2199], ["Ga", 0.1667, 0.8333, 0.2199], ["Ga", 0.0, 0.0, 0.2199], ["Ga", 0.1667, 0.3333, 0.2199], ["Ga", 0.3333, 0.6667, 0.2199], ["Ga", 0.3333, 0.1667, 0.2199], ["Ga", 0.5, 0.5, 0.2199], ["Ga", 0.6667, 0.8333, 0.2199], ["Ga", 0.5, 0.0, 0.2199], ["Ga", 0.6667, 0.3333, 0.2199], ["Ga", 0.8333, 0.6667, 0.2199], ["Ga", 0.8333, 0.1667, 0.2199], ["N", 0.1667, 0.6667, 0.2335], ["N", 0.3333, 1.0, 0.2335], ["N", 0.1667, 0.1667, 0.2335], ["N", 0.3333, 0.5, 0.2335], ["N", 0.5, 0.8333, 0.2335], ["N", 0.5, 0.3333, 0.2335], ["N", 0.6667, 0.6667, 0.2335], ["N", 0.8333, 1.0, 0.2335], ["N", 0.6667, 0.1667, 0.2335], ["N", 0.8333, 0.5, 0.2335], ["N", 0.0, 0.8333, 0.2335], ["N", 1.0, 0.3333, 0.2335], ["H", 0.3333, 1.0, 0.255], ["H", 0.1667, 0.1667, 0.255], ["H", 0.3333, 0.5, 0.255], ["H", 0.5, 0.8333, 0.255], ["H", 0.6667, 0.6667, 0.255], ["H", 0.6667, 0.1667, 0.255], ["H", 0.8333, 0.5, 0.255], ["H", 0.0, 0.8333, 0.255], ["H", 1.0, 0.3333, 0.255], ["O", 0.3534, 0.675, 0.7762], ["O", 0.3648, 0.9128, 0.7971], ["Tb", 0.442, 0.2807, 0.9309], ["Tb", 0.5407, 0.8646, 0.9295], ["Nb", 0.3456, 0.0056, 0.6514], ["Nb", 0.578, 0.0892, 0.8806], ["O", 0.6298, 0.3135, 0.9604], ["Nb", 0.136, 0.5015, 0.6521], ["O", 0.578, 0.2294, 0.9062], ["O", 0.5756, 0.5255, 0.7318], ["O", 0.2885, 0.1298, 0.7339], ["Nb", 0.1991, 0.4882, 0.7694], ["O", 0.4482, 0.1938, 0.7968], ["O", 0.841, 0.2257, 0.964], ["O", 0.8267, 0.5456, 0.7562], ["O", 0.9046, 0.8065, 0.8615], ["O", 0.204, 0.8614, 0.9648], ["O", 0.5382, 0.5127, 0.7937], ["O", 0.7227, 0.8644, 0.8997], ["O", 0.0425, 0.5865, 0.8762], ["Nb", 0.3772, 0.5064, 0.8763], ["O", 0.7051, 0.1092, 0.8528], ["O", 0.3558, 0.1714, 0.633], ["O", 0.6167, 0.7645, 0.6322], ["O", 0.6355, 0.967, 0.7867], ["O", 0.483, 0.9887, 0.6329], ["O", 0.8043, 0.9219, 0.6673], ["O", 0.7909, 0.7549, 0.7038], ["O", 0.4902, 0.4687, 0.6322], ["O", 0.4985, 0.1897, 0.6786], ["Nb", 0.386, 0.4887, 0.7038], ["O", 0.0634, 0.3364, 0.7443], ["O", 0.9902, 0.9229, 0.9144], ["Nb", 0.1632, 0.2277, 0.8205], ["O", 0.0703, 0.6056, 0.8158], ["O", 0.5469, 0.0244, 0.959], ["Nb", 0.6721, 0.7224, 0.7334], ["O", 0.3285, 0.4585, 0.7439], ["O", 0.1605, 0.4073, 0.804], ["O", 0.0128, 0.4943, 0.6857], ["O", 0.0739, 0.5565, 0.7628], ["O", 0.6534, 0.334, 0.6306], ["O", 0.2295, 0.2304, 0.7857], ["Nb", 0.9864, 0.3457, 0.7099], ["O", 0.295, 0.1404, 0.9623], ["Tb", 0.4298, 0.3281, 0.7631], ["O", 0.5297, 0.6508, 0.6871], ["O", 0.3112, 0.6125, 0.8553], ["O", 0.4646, 0.1181, 0.8518], ["O", 0.6797, 0.7607, 0.8328], ["O", 0.9728, 0.1305, 0.8216], ["O", 0.8169, 0.6973, 0.6342], ["O", 0.7524, 0.6554, 0.9085], ["O", 0.8105, 0.298, 0.7187], ["O", 0.986, 0.2048, 0.6873], ["Nb", 0.4147, 0.1008, 0.7173], ["O", 0.2226, 0.4762, 0.6898], ["O", 0.8292, 0.3357, 0.795], ["Nb", 0.7275, 0.2394, 0.9373], ["O", 0.5626, 0.8039, 0.7379], ["O", 0.6727, 0.5098, 0.6755], ["Nb", 0.8241, 0.8039, 0.9357], ["O", 0.1247, 0.3412, 0.6344], ["Nb", 0.321, 0.5065, 0.9406], ["Nb", 0.9149, 0.52, 0.787], ["O", 0.1951, 0.0696, 0.8337], ["Nb", 0.1557, 0.9642, 0.9417], ["Nb", 0.4686, 0.87, 0.7688], ["O", 0.7032, 0.0922, 0.9125], ["O", 0.3043, 0.9464, 0.6888], ["Nb", 0.9273, 0.0957, 0.6536], ["O", 0.2894, 0.6435, 0.6343], ["O", 0.2671, 0.0674, 0.9101], ["Nb", 0.7284, 0.7417, 0.874], ["O", 0.4632, 0.4714, 0.9593], ["O", 0.4413, 0.6421, 0.9082], ["O", 0.0271, 0.5602, 0.9617], ["O", 0.443, 0.9725, 0.7399], ["O", 0.2653, 0.3449, 0.8523], ["O", 0.5544, 0.5511, 0.8663], ["O", 0.3281, 0.38, 0.9093], ["Tb", 0.7875, 0.1356, 0.8122], ["O", 0.1783, 0.3739, 0.9629], ["Tb", 0.7373, 0.4509, 0.7161], ["Nb", 0.1703, 0.6616, 0.8487], ["O", 0.3776, 0.6789, 0.9612], ["Nb", 0.7015, 0.6628, 0.803], ["Tb", 0.1179, 0.9236, 0.8766], ["O", 0.1895, 0.872, 0.6321], ["Nb", 0.7032, 0.7181, 0.6605], ["O", 0.0306, 0.0451, 0.6313], ["O", 0.8603, 0.4074, 0.9187], ["O", 0.8255, 0.6013, 0.8118], ["O", 0.0039, 0.9703, 0.9631], ["O", 0.2312, 0.8525, 0.8493], ["O", 0.1024, 0.7738, 0.9157], ["Nb", 0.0396, 0.5774, 0.9227], ["O", 0.1733, 0.5265, 0.9179], ["O", 0.456, 0.9115, 0.8906], ["O", 0.8229, 0.1441, 0.6312], ["O", 0.7662, 0.7727, 0.7691], ["Nb", 0.5347, 0.3549, 0.6548], ["O", 0.9991, 0.5057, 0.6306], ["O", 0.3858, 0.3449, 0.6866], ["Nb", 0.3535, 0.0499, 0.8203], ["O", 0.8413, 0.6887, 0.9615], ["O", 0.5586, 0.2723, 0.734], ["O", 0.6958, 0.8392, 0.9583]]}, "structure_after_r2scan": {"lattice_angstrom": [[9.567, 5.524, 0.0], [-9.567, 5.524, 0.0], [0.0, 0.0, 47.242]], "sites_fractional": [["Ga", 0.9949, 0.5001, 0.5932], ["Ga", 0.1657, 0.8359, 0.594], ["Ga", 0.0017, 0.0025, 0.5934], ["Ga", 0.1607, 0.3333, 0.5954], ["Ga", 0.3263, 0.6645, 0.5962], ["Ga", 0.3335, 0.1689, 0.5935], ["Ga", 0.4963, 0.4976, 0.5934], ["Ga", 0.6599, 0.826, 0.595], ["Ga", 0.4983, 0.999, 0.5939], ["Ga", 0.6643, 0.333, 0.592], ["Ga", 0.8305, 0.6694, 0.5952], ["Ga", 0.8292, 0.1644, 0.593], ["N", 0.1639, 0.6681, 0.5808], ["N", 0.3331, 0.0017, 0.5799], ["N", 0.1678, 0.1718, 0.5805], ["N", 0.3282, 0.4997, 0.5817], ["N", 0.4945, 0.8292, 0.5817], ["N", 0.4975, 0.3327, 0.579], ["N", 0.6633, 0.6635, 0.5801], ["N", 0.8287, 0.9947, 0.581], ["N", 0.6641, 0.1646, 0.58], ["N", 0.831, 0.5036, 0.5805], ["N", 0.9985, 0.8344, 0.5809], ["N", 0.9957, 0.3325, 0.5801], ["Ga", 0.167, 0.6673, 0.5394], ["Ga", 0.3335, 0.0005, 0.539], ["Ga", 0.1675, 0.1682, 0.5391], ["Ga", 0.3323, 0.5, 0.5398], ["Ga", 0.499, 0.8323, 0.5397], ["Ga", 0.4993, 0.3332, 0.5385], ["Ga", 0.6666, 0.6663, 0.5391], ["Ga", 0.8323, 0.9986, 0.5394], ["Ga", 0.6661, 0.1661, 0.5388], ["Ga", 0.8333, 0.5013, 0.5391], ["Ga", 0.9998, 0.8332, 0.5393], ["Ga", 0.9999, 0.3333, 0.539], ["N", 0.0, 0.5, 0.5254], ["N", 0.1667, 0.8333, 0.5254], ["N", 0.0, 0.0, 0.5254], ["N", 0.1667, 0.3333, 0.5254], ["N", 0.3333, 0.6667, 0.5254], ["N", 0.3333, 0.1667, 0.5254], ["N", 0.5, 0.5, 0.5254], ["N", 0.6667, 0.8333, 0.5254], ["N", 0.5, 0.0, 0.5254], ["N", 0.6667, 0.3333, 0.5254], ["N", 0.8333, 0.6667, 0.5254], ["N", 0.8333, 0.1667, 0.5254], ["Ga", 0.0, 0.5, 0.484], ["Ga", 0.1667, 0.8333, 0.484], ["Ga", 0.0, 0.0, 0.484], ["Ga", 0.1667, 0.3333, 0.484], ["Ga", 0.3333, 0.6667, 0.484], ["Ga", 0.3333, 0.1667, 0.484], ["Ga", 0.5, 0.5, 0.484], ["Ga", 0.6667, 0.8333, 0.484], ["Ga", 0.5, 0.0, 0.484], ["Ga", 0.6667, 0.3333, 0.484], ["Ga", 0.8333, 0.6667, 0.484], ["Ga", 0.8333, 0.1667, 0.484], ["N", 0.1667, 0.6667, 0.4704], ["N", 0.3333, 1.0, 0.4704], ["N", 0.1667, 0.1667, 0.4704], ["N", 0.3333, 0.5, 0.4704], ["N", 0.5, 0.8333, 0.4704], ["N", 0.5, 0.3333, 0.4704], ["N", 0.6667, 0.6667, 0.4704], ["N", 0.8333, 1.0, 0.4704], ["N", 0.6667, 0.1667, 0.4704], ["N", 0.8333, 0.5, 0.4704], ["N", 0.0, 0.8333, 0.4704], ["N", 1.0, 0.3333, 0.4704], ["Ga", 0.1667, 0.6667, 0.429], ["Ga", 0.3333, 1.0, 0.429], ["Ga", 0.1667, 0.1667, 0.429], ["Ga", 0.3333, 0.5, 0.429], ["Ga", 0.5, 0.8333, 0.429], ["Ga", 0.5, 0.3333, 0.429], ["Ga", 0.6667, 0.6667, 0.429], ["Ga", 0.8333, 1.0, 0.429], ["Ga", 0.6667, 0.1667, 0.429], ["Ga", 0.8333, 0.5, 0.429], ["Ga", 0.0, 0.8333, 0.429], ["Ga", 1.0, 0.3333, 0.429], ["N", 0.0, 0.5, 0.4154], ["N", 0.1667, 0.8333, 0.4154], ["N", 0.0, 0.0, 0.4154], ["N", 0.1667, 0.3333, 0.4154], ["N", 0.3333, 0.6667, 0.4154], ["N", 0.3333, 0.1667, 0.4154], ["N", 0.5, 0.5, 0.4154], ["N", 0.6667, 0.8333, 0.4154], ["N", 0.5, 0.0, 0.4154], ["N", 0.6667, 0.3333, 0.4154], ["N", 0.8333, 0.6667, 0.4154], ["N", 0.8333, 0.1667, 0.4154], ["Ga", 0.0, 0.5, 0.374], ["Ga", 0.1667, 0.8333, 0.374], ["Ga", 0.0, 0.0, 0.374], ["Ga", 0.1667, 0.3333, 0.374], ["Ga", 0.3333, 0.6667, 0.374], ["Ga", 0.3333, 0.1667, 0.374], ["Ga", 0.5, 0.5, 0.374], ["Ga", 0.6667, 0.8333, 0.374], ["Ga", 0.5, 0.0, 0.374], ["Ga", 0.6667, 0.3333, 0.374], ["Ga", 0.8333, 0.6667, 0.374], ["Ga", 0.8333, 0.1667, 0.374], ["N", 0.1667, 0.6667, 0.3605], ["N", 0.3333, 1.0, 0.3605], ["N", 0.1667, 0.1667, 0.3605], ["N", 0.3333, 0.5, 0.3605], ["N", 0.5, 0.8333, 0.3605], ["N", 0.5, 0.3333, 0.3605], ["N", 0.6667, 0.6667, 0.3605], ["N", 0.8333, 1.0, 0.3605], ["N", 0.6667, 0.1667, 0.3605], ["N", 0.8333, 0.5, 0.3605], ["N", 0.0, 0.8333, 0.3605], ["N", 1.0, 0.3333, 0.3605], ["H", 0.3333, 1.0, 0.3389], ["H", 0.1667, 0.1667, 0.3389], ["H", 0.3333, 0.5, 0.3389], ["H", 0.5, 0.8333, 0.3389], ["H", 0.6667, 0.6667, 0.3389], ["H", 0.6667, 0.1667, 0.3389], ["H", 0.8333, 0.5, 0.3389], ["H", 0.0, 0.8333, 0.3389], ["H", 1.0, 0.3333, 0.3389], ["Ga", 0.0048, 0.5014, 0.9987], ["Ga", 0.1711, 0.8338, 0.0018], ["Ga", 0.0006, 0.9997, 0.0016], ["Ga", 0.1686, 0.3344, 0.0013], ["Ga", 0.3395, 0.6678, 0.9989], ["Ga", 0.3332, 0.1664, 0.0026], ["Ga", 0.4995, 0.4974, 0.9988], ["Ga", 0.6717, 0.8324, 0.9973], ["Ga", 0.5081, 0.0039, 0.9969], ["Ga", 0.6659, 0.3303, 0.9989], ["Ga", 0.8371, 0.6667, 0.0014], ["Ga", 0.8365, 0.1695, 0.0008], ["N", 0.1723, 0.667, 0.013], ["N", 0.3408, 0.0015, 0.0135], ["N", 0.1662, 0.1673, 0.0147], ["N", 0.3372, 0.502, 0.0139], ["N", 0.5062, 0.8356, 0.0117], ["N", 0.5021, 0.334, 0.0134], ["N", 0.6667, 0.6649, 0.0126], ["N", 0.8332, 0.9996, 0.013], ["N", 0.6688, 0.1678, 0.0138], ["N", 0.8352, 0.4975, 0.0124], ["N", 0.0036, 0.8335, 0.0148], ["N", 0.0029, 0.3361, 0.0138], ["Ga", 0.1676, 0.6662, 0.0546], ["Ga", 0.3355, 0.0002, 0.0548], ["Ga", 0.1663, 0.167, 0.0556], ["Ga", 0.3343, 0.5008, 0.0548], ["Ga", 0.5012, 0.8342, 0.0537], ["Ga", 0.5011, 0.3344, 0.0548], ["Ga", 0.6659, 0.6666, 0.0543], ["Ga", 0.8324, 0.9995, 0.0546], ["Ga", 0.6661, 0.1665, 0.0546], ["Ga", 0.8335, 0.4989, 0.0543], ["Ga", 0.0005, 0.8334, 0.0555], ["Ga", 0.0003, 0.334, 0.0549], ["N", 0.0, 0.5, 0.0685], ["N", 0.1667, 0.8333, 0.0685], ["N", 0.0, 0.0, 0.0685], ["N", 0.1667, 0.3333, 0.0685], ["N", 0.3333, 0.6667, 0.0685], ["N", 0.3333, 0.1667, 0.0685], ["N", 0.5, 0.5, 0.0685], ["N", 0.6667, 0.8333, 0.0685], ["N", 0.5, 0.0, 0.0685], ["N", 0.6667, 0.3333, 0.0685], ["N", 0.8333, 0.6667, 0.0685], ["N", 0.8333, 0.1667, 0.0685], ["Ga", 0.0, 0.5, 0.11], ["Ga", 0.1667, 0.8333, 0.11], ["Ga", 0.0, 0.0, 0.11], ["Ga", 0.1667, 0.3333, 0.11], ["Ga", 0.3333, 0.6667, 0.11], ["Ga", 0.3333, 0.1667, 0.11], ["Ga", 0.5, 0.5, 0.11], ["Ga", 0.6667, 0.8333, 0.11], ["Ga", 0.5, 0.0, 0.11], ["Ga", 0.6667, 0.3333, 0.11], ["Ga", 0.8333, 0.6667, 0.11], ["Ga", 0.8333, 0.1667, 0.11], ["N", 0.1667, 0.6667, 0.1235], ["N", 0.3333, 1.0, 0.1235], ["N", 0.1667, 0.1667, 0.1235], ["N", 0.3333, 0.5, 0.1235], ["N", 0.5, 0.8333, 0.1235], ["N", 0.5, 0.3333, 0.1235], ["N", 0.6667, 0.6667, 0.1235], ["N", 0.8333, 1.0, 0.1235], ["N", 0.6667, 0.1667, 0.1235], ["N", 0.8333, 0.5, 0.1235], ["N", 0.0, 0.8333, 0.1235], ["N", 1.0, 0.3333, 0.1235], ["Ga", 0.1667, 0.6667, 0.1649], ["Ga", 0.3333, 1.0, 0.1649], ["Ga", 0.1667, 0.1667, 0.1649], ["Ga", 0.3333, 0.5, 0.1649], ["Ga", 0.5, 0.8333, 0.1649], ["Ga", 0.5, 0.3333, 0.1649], ["Ga", 0.6667, 0.6667, 0.1649], ["Ga", 0.8333, 1.0, 0.1649], ["Ga", 0.6667, 0.1667, 0.1649], ["Ga", 0.8333, 0.5, 0.1649], ["Ga", 0.0, 0.8333, 0.1649], ["Ga", 1.0, 0.3333, 0.1649], ["N", 0.0, 0.5, 0.1785], ["N", 0.1667, 0.8333, 0.1785], ["N", 0.0, 0.0, 0.1785], ["N", 0.1667, 0.3333, 0.1785], ["N", 0.3333, 0.6667, 0.1785], ["N", 0.3333, 0.1667, 0.1785], ["N", 0.5, 0.5, 0.1785], ["N", 0.6667, 0.8333, 0.1785], ["N", 0.5, 0.0, 0.1785], ["N", 0.6667, 0.3333, 0.1785], ["N", 0.8333, 0.6667, 0.1785], ["N", 0.8333, 0.1667, 0.1785], ["Ga", 0.0, 0.5, 0.2199], ["Ga", 0.1667, 0.8333, 0.2199], ["Ga", 0.0, 0.0, 0.2199], ["Ga", 0.1667, 0.3333, 0.2199], ["Ga", 0.3333, 0.6667, 0.2199], ["Ga", 0.3333, 0.1667, 0.2199], ["Ga", 0.5, 0.5, 0.2199], ["Ga", 0.6667, 0.8333, 0.2199], ["Ga", 0.5, 0.0, 0.2199], ["Ga", 0.6667, 0.3333, 0.2199], ["Ga", 0.8333, 0.6667, 0.2199], ["Ga", 0.8333, 0.1667, 0.2199], ["N", 0.1667, 0.6667, 0.2335], ["N", 0.3333, 1.0, 0.2335], ["N", 0.1667, 0.1667, 0.2335], ["N", 0.3333, 0.5, 0.2335], ["N", 0.5, 0.8333, 0.2335], ["N", 0.5, 0.3333, 0.2335], ["N", 0.6667, 0.6667, 0.2335], ["N", 0.8333, 1.0, 0.2335], ["N", 0.6667, 0.1667, 0.2335], ["N", 0.8333, 0.5, 0.2335], ["N", 0.0, 0.8333, 0.2335], ["N", 1.0, 0.3333, 0.2335], ["H", 0.3333, 1.0, 0.255], ["H", 0.1667, 0.1667, 0.255], ["H", 0.3333, 0.5, 0.255], ["H", 0.5, 0.8333, 0.255], ["H", 0.6667, 0.6667, 0.255], ["H", 0.6667, 0.1667, 0.255], ["H", 0.8333, 0.5, 0.255], ["H", 0.0, 0.8333, 0.255], ["H", 1.0, 0.3333, 0.255], ["O", 0.3441, 0.6594, 0.7735], ["O", 0.3685, 0.9123, 0.7911], ["Tb", 0.4571, 0.2831, 0.9308], ["Tb", 0.532, 0.8479, 0.9279], ["Nb", 0.346, 0.0068, 0.6515], ["Nb", 0.5435, 0.0701, 0.8793], ["O", 0.6376, 0.3024, 0.9598], ["Nb", 0.126, 0.4912, 0.6543], ["O", 0.5761, 0.2193, 0.9043], ["O", 0.6046, 0.5268, 0.73], ["O", 0.3114, 0.1307, 0.7375], ["Nb", 0.2125, 0.4593, 0.7704], ["O", 0.4575, 0.1952, 0.7975], ["O", 0.8357, 0.1958, 0.9624], ["O", 0.8593, 0.553, 0.7484], ["O", 0.9346, 0.7821, 0.8646], ["O", 0.1831, 0.8563, 0.9628], ["O", 0.5517, 0.5273, 0.7922], ["O", 0.7498, 0.859, 0.8982], ["O", 0.0543, 0.5281, 0.8622], ["Nb", 0.3948, 0.5096, 0.8746], ["O", 0.6633, 0.0847, 0.8504], ["O", 0.3537, 0.1701, 0.633], ["O", 0.6283, 0.7734, 0.6328], ["O", 0.6325, 0.9429, 0.787], ["O", 0.4834, 0.989, 0.6332], ["O", 0.8158, 0.9346, 0.6682], ["O", 0.8163, 0.7623, 0.7013], ["O", 0.4863, 0.4659, 0.6316], ["O", 0.502, 0.1912, 0.6781], ["Nb", 0.3986, 0.5013, 0.7031], ["O", 0.0915, 0.2969, 0.7459], ["O", 0.0077, 0.8865, 0.9166], ["Nb", 0.1723, 0.2356, 0.8208], ["O", 0.0826, 0.6268, 0.8016], ["O", 0.5438, 0.0154, 0.9584], ["Nb", 0.6944, 0.7198, 0.731], ["O", 0.3572, 0.4649, 0.7424], ["O", 0.1622, 0.4379, 0.8093], ["O", 0.9997, 0.4801, 0.689], ["O", 0.0721, 0.4999, 0.7533], ["O", 0.6506, 0.3307, 0.6302], ["O", 0.2623, 0.3054, 0.7861], ["Nb", 0.0061, 0.3476, 0.7165], ["O", 0.3035, 0.1559, 0.9638], ["Tb", 0.4587, 0.3394, 0.7617], ["O", 0.5544, 0.662, 0.6877], ["O", 0.3446, 0.6118, 0.8507], ["O", 0.4103, 0.0803, 0.8533], ["O", 0.7219, 0.7686, 0.8329], ["O", 0.9828, 0.1531, 0.8215], ["O", 0.8286, 0.7047, 0.6338], ["O", 0.7514, 0.6392, 0.9099], ["O", 0.8268, 0.2777, 0.7246], ["O", 0.0058, 0.2259, 0.687], ["Nb", 0.4302, 0.1008, 0.7174], ["O", 0.2365, 0.4987, 0.6914], ["O", 0.8334, 0.3241, 0.7914], ["Nb", 0.716, 0.2043, 0.9366], ["O", 0.5686, 0.7846, 0.738], ["O", 0.6787, 0.5094, 0.6737], ["Nb", 0.8254, 0.7898, 0.935], ["O", 0.1224, 0.3365, 0.6351], ["Nb", 0.3231, 0.4901, 0.9395], ["Nb", 0.9267, 0.5071, 0.7799], ["O", 0.1897, 0.0676, 0.8203], ["Nb", 0.1597, 0.9881, 0.9443], ["Nb", 0.475, 0.8541, 0.7657], ["O", 0.6803, 0.0625, 0.9096], ["O", 0.3056, 0.9522, 0.6892], ["Nb", 0.939, 0.1095, 0.6542], ["O", 0.2776, 0.6302, 0.6352], ["O", 0.2752, 0.0594, 0.912], ["Nb", 0.7577, 0.7359, 0.8726], ["O", 0.4721, 0.4705, 0.9594], ["O", 0.4432, 0.6361, 0.9069], ["O", 0.0278, 0.526, 0.9601], ["O", 0.4672, 0.9702, 0.7371], ["O", 0.2691, 0.3324, 0.8533], ["O", 0.5717, 0.5522, 0.8653], ["O", 0.3492, 0.3787, 0.909], ["Tb", 0.7788, 0.1257, 0.8118], ["O", 0.1851, 0.3597, 0.9628], ["Tb", 0.7685, 0.4427, 0.71], ["Nb", 0.1775, 0.6177, 0.8357], ["O", 0.3691, 0.6648, 0.9595], ["Nb", 0.7225, 0.6661, 0.8007], ["Tb", 0.1577, 0.8728, 0.8809], ["O", 0.19, 0.8716, 0.6324], ["Nb", 0.7213, 0.7316, 0.6606], ["O", 0.0335, 0.0494, 0.6313], ["O", 0.8513, 0.3643, 0.9156], ["O", 0.8227, 0.5768, 0.8054], ["O", 0.002, 0.9902, 0.9626], ["O", 0.2293, 0.8072, 0.8426], ["O", 0.0912, 0.6972, 0.909], ["Nb", 0.0334, 0.5206, 0.921], ["O", 0.171, 0.4764, 0.9137], ["O", 0.415, 0.8991, 0.8938], ["O", 0.8277, 0.1496, 0.632], ["O", 0.7887, 0.7738, 0.7667], ["Nb", 0.5342, 0.3561, 0.6543], ["O", 0.9916, 0.4974, 0.6322], ["O", 0.389, 0.3521, 0.6861], ["Nb", 0.3447, 0.0356, 0.8155], ["O", 0.8463, 0.6867, 0.9629], ["O", 0.5803, 0.2737, 0.7315], ["O", 0.692, 0.8269, 0.9574]]}, "definitions": "The barrier for holes is the channel's valence edge less the insulator's, and that for electrons is the insulator's conduction edge less the channel's. By our own rule, the glass's valence edge passes over one filled level for every 20 anions, which in oxides usually puts it 0.2 to 0.7 eV under the highest, and with nitrogen can put it further. Its conduction edge passes over up to as many empty levels that are spread over fewer than ten atoms.", "run_times": ["r²SCAN and HSE06 on the channel's crystal in our DFT code (4 atoms): 11 s on 16 vCPUs (Intel Xeon).", "melt, quench and vibrations of the glass with PET-MAD, 6 runs (99 atoms): 1,845 to 5,361 s each on 4 vCPUs (AMD EPYC).", "r²SCAN relaxation of the glass in our DFT code, 6 runs (99 atoms): 273 to 1,030 s each on 16 vCPUs (AMD EPYC, Intel Xeon).", "levels of the glass in our DFT code, once with HSE06 and twice with dielectric-dependent PBE0, 6 runs (99 atoms): 275 to 1,331 s each on 16 vCPUs (AMD EPYC, Intel Xeon).", "melt and quench of the insulator on the channel with PET-MAD, 10 runs (276 atoms): 1,128 to 3,268 s each on 16 vCPUs (AMD EPYC, Intel Xeon).", "r²SCAN relaxation of the stack in our DFT code, 10 runs (366 atoms): 390 to 1,088 s each on 16 vCPUs (AMD EPYC, Intel Xeon)."]}